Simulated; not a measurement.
{"formula": "Sr2Ag16In", "space_group": "R3m", "property": "relaxed structure and formation energy", "method": {"name": "r²SCAN", "program": "dft", "known_error": "On alloys and other crystals with few anions or none in our tests, it missed measured formation enthalpies by 0.05 eV per atom and volumes by 1.5% on average. Its competing phases and elements may have used any of our builds. Put on one zero, their energies agreed within 0.13 meV per atom in nine of ten, but about one magnetic run in fifty ended in another state."}, "notes": ["A learned potential took the relaxation's first steps, and DFT finished it. No distortion of lower symmetry was looked for, except any that an order of spins or orbitals brings, so the crystal may be unstable against one.", "The hull is built from a list of measured and predicted phases of these elements, in the same method. Most of those were relaxed by a learned potential and then loosely by DFT, which in a few left the potential's cell as it was.", "In our tests the cohesive energies of 22 transition metals missed by 0.4 eV per atom on average, and a compound carries its elements' errors in proportion.", "The states at the Fermi level are averaged over about 0.1 eV.", "A label such as Sr1 counts that element's sites, in the structure's order.", "The formation energy is relative to fcc Sr (ferromagnetic in r²SCAN, unlike the real metal; the moments lower that metal by about 8 meV per Sr atom), fcc Ag and tetragonal In.", "Our list of phases has no other structure of this formula, so none was compared."], "structure": {"cell": {"a": 9.702, "c": 14.181}, "sites": [["Sr", "3a", 0, 0, 0], ["Sr", "3a", 0, 0, 0.311], ["Ag", "3a", 0, 0, 0.5532], ["Ag", "9b", 0.1656, 0.8344, 0.4846], ["Ag", "9b", 0.1669, 0.8331, 0.1386], ["Ag", "9b", 0.1682, 0.8318, 0.8315], ["Ag", "18c", -0.0001, 0.3014, 0.6508], ["In", "3a", 0, 0, 0.7494]], "relaxed_in": "r²SCAN", "before_relaxation": {"source": "a calculated one from the Alexandria database", "space_group": "R3m", "cell": {"a": 9.821, "c": 14.326}, "sites": [["Sr", "3a", 0, 0, 0], ["Sr", "3a", 0, 0, 0.3128], ["Ag", "3a", 0, 0, 0.553], ["Ag", "9b", 0.1662, 0.8338, 0.4856], ["Ag", "9b", 0.1671, 0.8329, 0.1397], ["Ag", "9b", 0.1687, 0.8313, 0.8319], ["Ag", "18c", 0.0001, 0.3025, 0.6517], ["In", "3a", 0, 0, 0.7492]]}}, "values": {"formation_energy_eV_per_atom": -0.117, "energy_above_hull_meV_per_atom": 18, "cohesive_energy_eV_per_atom": 2.85, "band_gap_eV": 0.0, "states_at_fermi_level_per_eV_per_atom": 0.35, "unenhanced_sommerfeld_coefficient_mJ_per_K2_per_mol_of_atoms": 0.83, "density_g_per_cm3": 8.69, "volume_Å3_per_atom": 20.28, "magnetic_order": "none", "dimensions_of_bonding": 3, "is_polar": true, "nearest_neighbours_Å": {"Ag–In": 2.78, "Ag–Ag": 2.79, "Sr–Ag": 3.4}, "neighbours": {"Sr1": "18 Ag at 3.41 to 3.82 Å and 1 In at 3.55 Å", "Sr2": "19 Ag at 3.40 to 3.72 Å", "Ag1": "1 In at 2.78 Å, 12 Ag (3 at 2.95, 3 at 3.02 and 6 at 3.24 Å) and 1 Sr at 3.43 Å", "Ag2": "9 Ag at 2.79 to 2.95 Å, 1 In at 2.98 Å and 2 Sr at 3.71 and 3.82 Å [icosahedron]", "Ag3": "9 Ag at 2.80 to 3.02 Å and 3 Sr (1 at 3.43, 1 at 3.61 and 1 at 3.72 Å) [distorted icosahedron]", "Ag4": "8 Ag at 2.82 to 2.97 Å, 1 In at 3.06 Å and 3 Sr (1 at 3.46, 1 at 3.63 and 1 at 3.70 Å) [distorted icosahedron]", "Ag5": "9 Ag at 2.79 to 3.24 Å, 1 In at 3.24 Å and 2 Sr at 3.40 and 3.41 Å", "In": "13 Ag at 2.78 to 3.24 Å and 1 Sr at 3.55 Å"}, "lowest_mixture_of_other_formulas": [{"formula": "SrAg5", "space_group": "P6/mmm", "share_of_atoms": 0.474, "formation_energy_eV_per_atom": -0.181, "structure_is_from": "the Materials Project"}, {"formula": "Ag", "share_of_atoms": 0.447}, {"formula": "SrIn2", "space_group": "P6_3/mmc", "share_of_atoms": 0.079, "formation_energy_eV_per_atom": -0.621, "structure_is_from": "the Materials Project"}], "energy_above_that_mixture_meV_per_atom": 18}, "notes_on_the_results": {"notes": ["The relaxed crystal is itself among the listed phases, one from Alexandria.", "No lower state came from starting with parallel spins."]}, "run_times": {"relaxation_and_ground_state": ["The learned potential PET-MAD, first guess at the structure, which DFT may not use (19 atoms): 11 s on 4 vCPUs (AMD EPYC).", "r²SCAN single point, 2 runs (19 atoms): 29 s (108 k-points, light settings) and 41 s (3×3×3 k-mesh, spin-polarised) on 4 vCPUs (Intel Xeon).", "r²SCAN single point, 3 runs (19 atoms): from 15 s (108 k-points, spin-polarised, light settings) to 28 s (256 k-points) on 16 vCPUs (Intel Xeon), summing to 58 s.", "r²SCAN relaxation, 2 runs (19 atoms, 4 steps): 18 s (108 k-points) and 43 s (256 k-points) on 16 vCPUs (Intel Xeon).", "r²SCAN single point with band energies (19 atoms, 112 k-points, bands at 101 k-points): 43 s on 16 vCPUs (Intel Xeon).", "Together these used 49 vCPU-minutes."]}}